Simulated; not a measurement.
{"material": "amorphous Ga₀.₈Hf₀.₂O₁.₆ on monolayer WSe₂", "family": "amorphous insulators on monolayer channels", "design": {"channel": "WSe2", "host": "Ga", "guest": "Hf", "share": 0.2, "nitrogen": 0}, "what": "one periodic stack of amorphous Ga₀.₈Hf₀.₂O₁.₆ and monolayer WSe₂, with two interfaces", "formula": "Ga44Hf11W12H8O92Se24", "method": "A stack is periodic, with one perfect trigonal prismatic sheet of 12 formula units between the two faces of a film of the insulator. The film was melted and quenched alone by the learned potential PET-MAD, with every mass set to 25 u, and four hydrogens on each face, which extra anions balance (two H₂O in an oxide). Restraints kept it within 21 Å, the anions apart, and each hydrogen on an anion near its face. That potential, with D3's dispersion, laid the sheet on the film and set the stack's height. Then r²SCAN+rVV10 relaxed its atoms for up to about eight steps at Γ, and r²SCAN at one other k-point lined up the sheet and the film's middle by the potentials at their atoms. The insulator's edges are medians over 6 cells of the glass alone, which PET-MAD quenched and r²SCAN relaxed. They are from PBE0 with 1/ε∞ of exact exchange, in one snapshot of PET-MAD's zero-point and 300 K vibrations. The sheet is cut from the 2H crystal, as r²SCAN+rVV10 relaxes that. Its edges are the free sheet's in HSE06, each moved as spin–orbit coupling moves r²SCAN's. The code is our DFT code, but for the crystal, the spin–orbit shifts and the glass's ε∞, which are VASP's.", "check_against_measurements": {"summary": "This method failed its check, against 20 barriers for holes by photoemission on MoS₂ and WS₂ of one or more layers. A change of insulator was 1.31 eV off (root mean square), where 0.5 was allowed and predicting no change gives 1.28. The values were 1.0 eV off, and the worst, one each of TiO₂ and ZnO, 2.5 eV. Three changes of channel on silica were 0.95 eV off, against 0.57. Six conduction edges by internal photoemission were from 0.4 eV too low to 1.4 eV too high. These figures are from before hydrogen was tethered to the anions in the melt. The channel's gap, which the barrier for electrons subtracts, is unchecked, as are the density, the permittivity and the bonds.", "properties": {}}, "caveats": ["The barriers rest on the dipoles of the film's faces, which the potential and the assumed amount of hydrogen set, and the standard errors leave that out. The potential feels no long-range field, and nothing keeps a film unpolarised. So a stack's barriers are for the film's middle, between faces whose own can differ by 2 eV. An insulator that is grown on a sheet may meet it quite differently, and its screening of the sheet's gap isn't included.", "A stack has a gap if r²SCAN gives it over 0.3 eV at its one k-point. The others are averaged in, and the mean is unsound if they are the majority.", "By our own rule, a cell is partly crystallised if its cations' strongest Bragg peak is over half a perfect crystal's. Glassy ones have 0.15 to 0.4 of it, and some lie between.", "The hybrid's gaps of these glasses can miss those of real films by about 2 eV either way. Silica's is 9.9 eV against a measured 8.9 (Afanas'ev and Stesmans, 2000).", "The quick quench leaves defects in some films, such as molecules of water, or silicon with under four anions."], "this_stack": {"electron_barrier_ev": -0.433, "hole_barrier_ev": 3.746, "r2scan_gap_at_one_k_point_ev": 1.384}, "mean_of_all_stacks": {"electron_barrier_ev": -0.047, "hole_barrier_ev": 3.36, "percent_with_a_gap": 100.0}, "partly_crystallised": false, "strongest_bragg_peak_of_the_cations": 0.205, "closest_pair_across_without_hydrogen": {"atoms": "Se–O", "angstrom": 2.9}, "hydrogens_on_no_anion": 0, "oxygens_with_two_or_more_hydrogens": 0, "quench_ps": 15.3, "structure_from_learned_potential": {"lattice_angstrom": [[11.424, 0.0, 0.0], [-5.712, 9.894, 0.0], [0.0, 0.0, 26.834]], "sites_fractional": [["W", 0.1705, 0.6564, 0.0671], ["Se", 0.8377, 0.3226, 0.0063], ["Se", 0.8376, 0.3227, 0.129], ["W", 0.3366, 0.9896, 0.0678], ["Se", 0.0035, 0.6561, 0.005], ["Se", 0.004, 0.6566, 0.1294], ["W", 0.1703, 0.1562, 0.0667], ["Se", 0.8353, 0.821, 0.0062], ["Se", 0.8357, 0.8206, 0.1274], ["W", 0.3367, 0.4902, 0.0667], ["Se", 0.0038, 0.1557, 0.0046], ["Se", 0.0041, 0.1572, 0.128], ["W", 0.5033, 0.8227, 0.0672], ["Se", 0.1711, 0.491, 0.0042], ["Se", 0.1707, 0.49, 0.129], ["W", 0.5035, 0.3228, 0.0672], ["Se", 0.1714, 0.9892, 0.0053], ["Se", 0.1691, 0.9899, 0.1294], ["W", 0.6668, 0.6533, 0.067], ["Se", 0.3373, 0.323, 0.0049], ["Se", 0.3363, 0.3231, 0.1288], ["W", 0.8365, 0.9904, 0.0669], ["Se", 0.503, 0.6566, 0.0047], ["Se", 0.5022, 0.6557, 0.1293], ["W", 0.6695, 0.155, 0.0676], ["Se", 0.3369, 0.8239, 0.0052], ["Se", 0.3369, 0.8228, 0.1294], ["W", 0.8372, 0.4902, 0.0674], ["Se", 0.5033, 0.1556, 0.0057], ["Se", 0.5039, 0.1567, 0.1296], ["W", 0.0052, 0.8227, 0.0669], ["Se", 0.6702, 0.4885, 0.0052], ["Se", 0.6698, 0.4889, 0.1293], ["W", 0.0058, 0.3239, 0.0667], ["Se", 0.6698, 0.9897, 0.005], ["Se", 0.6706, 0.9893, 0.1293], ["O", 0.6054, 0.9739, 0.8014], ["Ga", 0.1144, 0.7083, 0.5578], ["Ga", 0.4817, 0.7341, 0.2951], ["Ga", 0.5384, 0.8322, 0.7542], ["Ga", 0.6637, 0.3661, 0.3221], ["Ga", 0.7051, 0.3106, 0.8414], ["Hf", 0.5336, 0.3886, 0.7667], ["Ga", 0.1119, 0.0904, 0.4505], ["O", 0.567, 0.6513, 0.66], ["Ga", 0.2899, 0.5292, 0.5809], ["O", 0.6127, 0.8042, 0.2467], ["O", 0.6671, 0.0744, 0.257], ["Hf", 0.3621, 0.4505, 0.3632], ["Ga", 0.5614, 0.0917, 0.7684], ["O", 0.7461, 0.1551, 0.5785], ["O", 0.4845, 0.411, 0.5878], ["O", 0.94, 0.5925, 0.5269], ["Hf", 0.0307, 0.9561, 0.8358], ["O", 0.6757, 0.1889, 0.7208], ["O", 0.9788, 0.0386, 0.5939], ["O", 0.605, 0.0221, 0.3699], ["O", 0.085, 0.2351, 0.4337], ["O", 0.496, 0.1727, 0.4136], ["O", 0.2439, 0.0237, 0.8608], ["Ga", 0.806, 0.8658, 0.4955], ["Ga", 0.8909, 0.0406, 0.7034], ["Ga", 0.877, 0.5966, 0.7806], ["O", 0.1527, 0.8794, 0.5786], ["O", 0.5104, 0.1795, 0.3096], ["O", 0.8407, 0.9385, 0.8208], ["O", 0.9456, 0.1946, 0.285], ["Ga", 0.9423, 0.2647, 0.4383], ["O", 0.74, 0.3867, 0.6121], ["O", 0.9014, 0.9961, 0.2193], ["O", 0.4682, 0.8847, 0.6974], ["O", 0.2291, 0.6383, 0.5523], ["O", 0.1809, 0.3568, 0.6015], ["Hf", 0.5076, 0.8063, 0.6356], ["O", 0.4759, 0.7044, 0.5661], ["O", 0.8318, 0.1115, 0.6556], ["Ga", 0.9276, 0.554, 0.4588], ["Ga", 0.1977, 0.8591, 0.4364], ["Ga", 0.3784, 0.1582, 0.3583], ["O", 0.3501, 0.2069, 0.7526], ["O", 0.8096, 0.939, 0.3185], ["O", 0.2474, 0.0357, 0.4491], ["Ga", 0.7946, 0.0672, 0.8054], ["O", 0.0314, 0.0046, 0.3871], ["O", 0.3181, 0.3852, 0.6992], ["O", 0.6764, 0.6932, 0.5191], ["O", 0.4072, 0.5531, 0.3018], ["O", 0.1458, 0.3768, 0.347], ["Ga", 0.4235, 0.1282, 0.4803], ["O", 0.1043, 0.1465, 0.7021], ["O", 0.2949, 0.5698, 0.4001], ["O", 0.2479, 0.1395, 0.6209], ["O", 0.2716, 0.2419, 0.3603], ["Ga", 0.3183, 0.0718, 0.7976], ["Ga", 0.1218, 0.5096, 0.3765], ["O", 0.7739, 0.0002, 0.515], ["O", 0.8129, 0.242, 0.819], ["O", 0.8702, 0.1415, 0.3852], ["O", 0.2062, 0.1942, 0.5121], ["O", 0.3589, 0.4823, 0.5201], ["Ga", 0.2092, 0.265, 0.6492], ["O", 0.9207, 0.3864, 0.692], ["Hf", 0.1217, 0.0348, 0.5581], ["O", 0.3677, 0.1132, 0.5464], ["O", 0.7073, 0.8842, 0.7309], ["Ga", 0.5025, 0.6149, 0.486], ["O", 0.2446, 0.9749, 0.3462], ["O", 0.3803, 0.9625, 0.7711], ["O", 0.4974, 0.5307, 0.4263], ["Hf", 0.0498, 0.1733, 0.3476], ["O", 0.0161, 0.731, 0.4317], ["O", 0.4867, 0.7666, 0.4674], ["O", 0.764, 0.6413, 0.6158], ["O", 0.5381, 0.3967, 0.3591], ["Hf", 0.7497, 0.2352, 0.6538], ["O", 0.5892, 0.417, 0.692], ["O", 0.7887, 0.4956, 0.2815], ["O", 0.9916, 0.945, 0.4962], ["O", 0.167, 0.6746, 0.7213], ["O", 0.7678, 0.5459, 0.4344], ["Ga", 0.2948, 0.8529, 0.7178], ["Ga", 0.0045, 0.5746, 0.6854], ["O", 0.53, 0.1689, 0.6388], ["Hf", 0.3488, 0.0301, 0.6132], ["O", 0.3999, 0.6582, 0.7542], ["O", 0.695, 0.8672, 0.6088], ["Ga", 0.6886, 0.1043, 0.5149], ["Ga", 0.3773, 0.3306, 0.532], ["O", 0.1411, 0.9472, 0.7743], ["Ga", 0.3994, 0.5657, 0.6969], ["O", 0.716, 0.4529, 0.8044], ["Ga", 0.179, 0.5884, 0.7814], ["Ga", 0.111, 0.9833, 0.7105], ["O", 0.0907, 0.7974, 0.2818], ["O", 0.1138, 0.1517, 0.819], ["O", 0.9012, 0.748, 0.342], ["Ga", 0.0629, 0.9192, 0.3271], ["O", 0.7659, 0.3357, 0.3666], ["O", 0.4003, 0.4208, 0.7994], ["Ga", 0.8508, 0.5552, 0.5893], ["O", 0.9093, 0.1594, 0.7538], ["Ga", 0.6636, 0.1857, 0.4016], ["O", 0.901, 0.7547, 0.8071], ["O", 0.005, 0.4542, 0.4329], ["Ga", 0.5805, 0.4241, 0.4274], ["O", 0.6884, 0.3226, 0.9069], ["O", 0.3325, 0.6265, 0.6458], ["Ga", 0.8587, 0.7263, 0.4075], ["Hf", 0.7336, 0.9392, 0.3794], ["O", 0.2427, 0.6865, 0.8368], ["O", 0.7695, 0.2226, 0.4623], ["O", 0.003, 0.925, 0.9083], ["O", 0.0179, 0.6159, 0.6186], ["Hf", 0.3995, 0.8155, 0.525], ["Hf", 0.2206, 0.2912, 0.7697], ["Ga", 0.711, 0.6072, 0.6853], ["O", 0.4989, 0.3231, 0.4845], ["Ga", 0.8233, 0.0416, 0.5898], ["Ga", 0.7916, 0.0235, 0.2613], ["O", 0.1306, 0.4101, 0.7685], ["O", 0.9813, 0.5149, 0.7864], ["Ga", 0.4115, 0.7512, 0.405], ["O", 0.7729, 0.8197, 0.4279], ["Ga", 0.5428, 0.0341, 0.3038], ["O", 0.6619, 0.6206, 0.751], ["Ga", 0.6375, 0.6829, 0.5887], ["O", 0.5102, 0.018, 0.496], ["O", 0.0914, 0.6167, 0.3347], ["O", 0.2349, 0.8055, 0.496], ["O", 0.9217, 0.8939, 0.7102], ["O", 0.5323, 0.2094, 0.809], ["Ga", 0.9448, 0.6318, 0.3045], ["Ga", 0.9367, 0.3377, 0.761], ["Ga", 0.5597, 0.3431, 0.6286], ["O", 0.2952, 0.8128, 0.3933], ["O", 0.0831, 0.0653, 0.2899], ["O", 0.2312, 0.9405, 0.6782], ["O", 0.8771, 0.6162, 0.7103], ["Ga", 0.2339, 0.8081, 0.3233], ["O", 0.4274, 0.9025, 0.5947], ["O", 0.4002, 0.8469, 0.2946], ["O", 0.5464, 0.7763, 0.3615], ["Ga", 0.7915, 0.8006, 0.7667], ["H", 0.0243, 0.0394, 0.2596], ["H", 0.6486, 0.7436, 0.2451], ["H", 0.918, 0.2609, 0.2892], ["H", 0.8597, 0.904, 0.2081], ["H", 0.7557, 0.312, 0.9246], ["H", 0.2825, 0.0863, 0.888], ["H", 0.9118, 0.8805, 0.9206], ["H", 0.3333, 0.7054, 0.8434]]}, "structure_after_r2scan": {"lattice_angstrom": [[11.424, 0.0, 0.0], [-5.712, 9.894, 0.0], [0.0, 0.0, 26.834]], "sites_fractional": [["W", 0.1948, 0.6337, 0.0698], ["Se", 0.8615, 0.3011, 0.0079], ["Se", 0.8621, 0.3004, 0.1316], ["W", 0.3616, 0.9676, 0.0701], ["Se", 0.0284, 0.6338, 0.0073], ["Se", 0.0287, 0.6339, 0.1323], ["W", 0.1949, 0.1337, 0.0689], ["Se", 0.8599, 0.7985, 0.0089], ["Se", 0.8616, 0.8, 0.1309], ["W", 0.3614, 0.4674, 0.0696], ["Se", 0.0287, 0.1345, 0.0065], ["Se", 0.0304, 0.1362, 0.131], ["W", 0.5286, 0.8007, 0.0698], ["Se", 0.1958, 0.4683, 0.007], ["Se", 0.1947, 0.4668, 0.1319], ["W", 0.5289, 0.3004, 0.0698], ["Se", 0.1958, 0.9667, 0.0071], ["Se", 0.1949, 0.9681, 0.1321], ["W", 0.6926, 0.6313, 0.0702], ["Se", 0.3626, 0.3009, 0.0072], ["Se", 0.3611, 0.3, 0.1316], ["W", 0.8625, 0.9694, 0.0694], ["Se", 0.5282, 0.6339, 0.0075], ["Se", 0.527, 0.6332, 0.1322], ["W", 0.6939, 0.1335, 0.0696], ["Se", 0.3618, 0.8009, 0.0077], ["Se", 0.3618, 0.8005, 0.1322], ["W", 0.8614, 0.4682, 0.0699], ["Se", 0.5273, 0.1333, 0.0074], ["Se", 0.5286, 0.1339, 0.1324], ["W", 0.0301, 0.8005, 0.0697], ["Se", 0.6945, 0.4676, 0.0076], ["Se", 0.6945, 0.4662, 0.1327], ["W", 0.0296, 0.3012, 0.0691], ["Se", 0.6948, 0.9674, 0.0072], ["Se", 0.6955, 0.9682, 0.1316], ["O", 0.6037, 0.9816, 0.7997], ["Ga", 0.1089, 0.7144, 0.5563], ["Ga", 0.4727, 0.7371, 0.2946], ["Ga", 0.5347, 0.8392, 0.7533], ["Ga", 0.6534, 0.3705, 0.3217], ["Ga", 0.704, 0.3191, 0.8422], ["Hf", 0.5318, 0.3969, 0.7672], ["Ga", 0.1041, 0.095, 0.4503], ["O", 0.5619, 0.6563, 0.6589], ["Ga", 0.2825, 0.5334, 0.5802], ["O", 0.604, 0.8115, 0.247], ["O", 0.6625, 0.0783, 0.2586], ["Hf", 0.3551, 0.4542, 0.3632], ["Ga", 0.561, 0.1022, 0.7687], ["O", 0.7404, 0.1627, 0.5777], ["O", 0.4797, 0.4161, 0.5873], ["O", 0.9336, 0.5974, 0.5256], ["Hf", 0.0272, 0.9628, 0.8356], ["O", 0.6729, 0.1995, 0.7203], ["O", 0.972, 0.0446, 0.594], ["O", 0.597, 0.0271, 0.3699], ["O", 0.0755, 0.238, 0.4338], ["O", 0.4833, 0.1707, 0.4129], ["O", 0.2394, 0.028, 0.8592], ["Ga", 0.7981, 0.8708, 0.4952], ["Ga", 0.8844, 0.0445, 0.7025], ["Ga", 0.8732, 0.6034, 0.7801], ["O", 0.1491, 0.8867, 0.577], ["O", 0.502, 0.183, 0.31], ["O", 0.8387, 0.9467, 0.8189], ["O", 0.9385, 0.1934, 0.2832], ["Ga", 0.9339, 0.2691, 0.4376], ["O", 0.7347, 0.3935, 0.6115], ["O", 0.8933, 0.9897, 0.2207], ["O", 0.4636, 0.8908, 0.6965], ["O", 0.223, 0.6431, 0.5515], ["O", 0.1734, 0.3615, 0.601], ["Hf", 0.5013, 0.8126, 0.6347], ["O", 0.4712, 0.7116, 0.5649], ["O", 0.8226, 0.1153, 0.6553], ["Ga", 0.9202, 0.5595, 0.4574], ["Ga", 0.1913, 0.8644, 0.4354], ["Ga", 0.3676, 0.1593, 0.3581], ["O", 0.3488, 0.2157, 0.7521], ["O", 0.8044, 0.9446, 0.3195], ["O", 0.2382, 0.0392, 0.4501], ["Ga", 0.793, 0.0759, 0.8048], ["O", 0.0226, 0.0082, 0.3872], ["O", 0.3126, 0.3914, 0.6979], ["O", 0.6699, 0.6983, 0.519], ["O", 0.398, 0.5567, 0.3021], ["O", 0.1375, 0.3793, 0.3467], ["Ga", 0.416, 0.133, 0.4797], ["O", 0.1, 0.1526, 0.7016], ["O", 0.2875, 0.5734, 0.3999], ["O", 0.2412, 0.1444, 0.6199], ["O", 0.2636, 0.2448, 0.3604], ["Ga", 0.3153, 0.0799, 0.7971], ["Ga", 0.1146, 0.5128, 0.376], ["O", 0.7657, 0.0049, 0.5147], ["O", 0.8091, 0.2492, 0.8171], ["O", 0.8619, 0.1477, 0.3845], ["O", 0.1993, 0.2002, 0.5118], ["O", 0.3531, 0.4865, 0.5203], ["Ga", 0.2034, 0.2702, 0.6484], ["O", 0.9192, 0.3941, 0.69], ["Hf", 0.1145, 0.0408, 0.5578], ["O", 0.3647, 0.1243, 0.546], ["O", 0.7023, 0.8881, 0.7292], ["Ga", 0.4957, 0.6205, 0.4862], ["O", 0.2344, 0.9762, 0.3473], ["O", 0.3798, 0.9746, 0.7696], ["O", 0.49, 0.5369, 0.4263], ["Hf", 0.0404, 0.1758, 0.3467], ["O", 0.0096, 0.737, 0.4312], ["O", 0.4802, 0.7715, 0.4667], ["O", 0.7598, 0.6484, 0.6149], ["O", 0.5296, 0.4035, 0.3588], ["Hf", 0.7459, 0.2432, 0.6533], ["O", 0.5845, 0.4232, 0.6918], ["O", 0.781, 0.4983, 0.2816], ["O", 0.9834, 0.9496, 0.4964], ["O", 0.1631, 0.6834, 0.7194], ["O", 0.7613, 0.555, 0.4346], ["Ga", 0.2915, 0.8621, 0.7175], ["Ga", 0.0001, 0.5825, 0.6841], ["O", 0.5243, 0.1743, 0.6387], ["Hf", 0.3443, 0.036, 0.6122], ["O", 0.3966, 0.6648, 0.7525], ["O", 0.689, 0.873, 0.6081], ["Ga", 0.6807, 0.1094, 0.5146], ["Ga", 0.3724, 0.3341, 0.5317], ["O", 0.1391, 0.9559, 0.7729], ["Ga", 0.3949, 0.5716, 0.6957], ["O", 0.714, 0.4618, 0.8057], ["Ga", 0.1747, 0.5945, 0.7786], ["Ga", 0.107, 0.9901, 0.7094], ["O", 0.0824, 0.8001, 0.2817], ["O", 0.1102, 0.1585, 0.8174], ["O", 0.893, 0.7504, 0.3419], ["Ga", 0.0535, 0.9214, 0.3268], ["O", 0.7531, 0.3451, 0.3689], ["O", 0.3974, 0.4292, 0.7987], ["Ga", 0.8451, 0.5613, 0.5879], ["O", 0.9044, 0.1654, 0.7522], ["Ga", 0.6539, 0.1901, 0.4015], ["O", 0.8999, 0.7628, 0.8062], ["O", 0.9972, 0.4585, 0.4325], ["Ga", 0.5755, 0.433, 0.4268], ["O", 0.6953, 0.3227, 0.9081], ["O", 0.3274, 0.6319, 0.6444], ["Ga", 0.8532, 0.7349, 0.4074], ["Hf", 0.7252, 0.9446, 0.3793], ["O", 0.2425, 0.7052, 0.8307], ["O", 0.7609, 0.2256, 0.4616], ["O", 0.003, 0.9384, 0.9077], ["O", 0.0123, 0.625, 0.6174], ["Hf", 0.3929, 0.8199, 0.5242], ["Hf", 0.218, 0.2985, 0.7689], ["Ga", 0.7062, 0.613, 0.6847], ["O", 0.4932, 0.3285, 0.4831], ["Ga", 0.8166, 0.0482, 0.5894], ["Ga", 0.7813, 0.0193, 0.26], ["O", 0.1267, 0.4163, 0.7672], ["O", 0.9773, 0.521, 0.784], ["Ga", 0.4045, 0.755, 0.4043], ["O", 0.7645, 0.8253, 0.4278], ["Ga", 0.5347, 0.0378, 0.3036], ["O", 0.6598, 0.6278, 0.7508], ["Ga", 0.6327, 0.6895, 0.5886], ["O", 0.5022, 0.0224, 0.4956], ["O", 0.0829, 0.6193, 0.3346], ["O", 0.228, 0.809, 0.4949], ["O", 0.9179, 0.8997, 0.7095], ["O", 0.531, 0.2192, 0.8092], ["Ga", 0.9369, 0.6347, 0.3042], ["Ga", 0.9321, 0.3435, 0.7591], ["Ga", 0.5541, 0.3483, 0.6287], ["O", 0.2868, 0.8145, 0.3928], ["O", 0.0766, 0.0675, 0.2898], ["O", 0.2274, 0.9475, 0.677], ["O", 0.8713, 0.6208, 0.7096], ["Ga", 0.2252, 0.8109, 0.3229], ["O", 0.4222, 0.9089, 0.5938], ["O", 0.3918, 0.8506, 0.2949], ["O", 0.5396, 0.7816, 0.3607], ["Ga", 0.7891, 0.8082, 0.766], ["H", 0.0174, 0.0413, 0.2594], ["H", 0.6231, 0.7436, 0.2345], ["H", 0.916, 0.2642, 0.2834], ["H", 0.8572, 0.8975, 0.2098], ["H", 0.7628, 0.3079, 0.9238], ["H", 0.2778, 0.0754, 0.8899], ["H", 0.9202, 0.8781, 0.9247], ["H", 0.3189, 0.7038, 0.8452]]}, "definitions": "The barrier for holes is the channel's valence edge less the insulator's, and that for electrons is the insulator's conduction edge less the channel's. By our own rule, the glass's valence edge passes over one filled level for every 20 anions, which in oxides usually puts it 0.2 to 0.7 eV under the highest, and with nitrogen can put it further. Its conduction edge passes over up to as many empty levels that are spread over fewer than ten atoms.", "run_times": ["r²SCAN and HSE06 on the channel in our DFT code, 2 runs (3 to 12 atoms): 24 to 45 s each on 16 vCPUs (AMD EPYC, Intel Xeon).", "melt, quench and vibrations of the glass with PET-MAD, 6 runs (117 atoms): 2,492 to 3,789 s each on 4 vCPUs (AMD EPYC).", "r²SCAN relaxation of the glass in our DFT code, 6 runs (117 atoms): 137 to 521 s each on 16 vCPUs (AMD EPYC, Intel Xeon).", "levels of the glass in our DFT code, once with HSE06 and twice with dielectric-dependent PBE0, 6 runs (117 atoms): 489 to 868 s each on 16 vCPUs (AMD EPYC).", "melt and quench of the film with PET-MAD, 16 runs (155 atoms): 986 to 3,348 s each on 4 vCPUs (AMD EPYC, Intel Xeon).", "relaxation of the sheet on the film with PET-MAD and D3, 16 runs (191 atoms): 462 to 905 s each on 4 vCPUs (AMD EPYC, Intel Xeon).", "r²SCAN+rVV10 relaxation of the stack in our DFT code, 16 runs (191 atoms): 114 to 314 s each on 16 vCPUs (AMD EPYC, Intel Xeon)."]}